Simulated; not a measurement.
{"kind": "a ferroelectric domain wall in a random alloy", "material": "Al₀.₅₀₀Ga₀.₅₀₀N", "phase": "wurtzite (P6₃mc), whose non-polar parent has flat hexagonal layers. That phase is assumed, and needn't be the stable one, nor switch in practice", "condition": "on its own relaxed lattice", "wall": "180° wall on (10-10), the zigzag inversion boundary IDB*", "method": "Plane-wave PAW DFT at 0 K, with no applied field and no zero-point energy, in the DFT code, whose builds are named with the runs below. The main method is r²SCAN+rVV10, on whose forces the structures were relaxed. The periodic cell has 216 sites and two walls, and is 24 Å long. It holds one random arrangement (number 2), with the guests spread evenly over the planes, and its lattice is the single domain's, relaxed in the host's shape. The wall's energy is the mean of four walls, from two cells in which the domains have changed places, so that the alloy's local preference for either domain cancels. One wall was then put at four places, 2.7 Å apart, which climbing elastic bands join, with the wall held flat, so that all the rows of atoms in one plane reverse together. A wall that moves row by row meets lower barriers. The learned potential PET-MAD proposed starts and steps. It relaxed 6 shaken copies of each single domain, 11 of each place of the wall and several starting paths for each band, and DFT tried the lowest. A copy of a single domain in which a row had reversed wasn't counted, though in a rich alloy one can be lower. The values in r²SCAN, PBEsol, LDA and HSE06 are single points on the main method's structures, stretched as each one's lattice of the pure host is, which tend to agree better than separate relaxations would. In a rich alloy the pure host's stretch leaves the other methods under stress. The DFT code's energies are on a shifted 2×2×1 k-mesh, at a cutoff of 540 eV (510 in HSE06). Its search for lower electronic states was on for each of those points, which were closed shells, without spin.", "numerical_checks": "One arrangement in a small cell is only a sample. Along one series of AlScN the wall's energy strayed from a smooth trend by up to about 20%. Barriers hold only for the cell that is named, since in AlN eight lone defects' effects on one changed by 100% of their mean size, on average, in a cell of twice the area.", "series": ["The 180° wall on (10-10), the zigzag inversion boundary IDB*, in AlN alloyed with Ga, in arrangement 2, changing the share of its Al that is replaced", "The 180° wall on (10-10), the zigzag inversion boundary IDB*, in AlN with about 50% of its Al replaced, in arrangement 2, changing the guests"], "lab_check": "No measured barrier or binding energy was found, nor any directly measured wall energy, so those are unchecked. The main method met five of six marks on walls' structure and gap, which were set beforehand. At GaN's (10-10) wall one domain's Ga layers lie 7.5 pm along c from the other's N layers, against a measured 8 ± 1 (7% less), and the wall expands by 4.7 pm, against 0 ± 4, which is the miss (1.7% of the planes' spacing; Labat et al., doi:10.1021/acsnano.5b03857). That plane is lower than (11-20), as is seen. The gap there is unchanged within 0.4%, where luminescence suggests a fall of 0.55% (arXiv:1607.04036). That met its mark only barely, so small changes of a gap shouldn't be trusted. In GaN with 31% Sc, the steps between facing columns are 2% larger for the metals, and 15% smaller for N, than those imaged in a film that its authors modelled at that share (arXiv:2312.08645).", "wall_energy_mJ_per_m2": {"r²SCAN+rVV10": 305, "r²SCAN": 290, "PBEsol": 291, "LDA": 311, "HSE06": 287}, "mean_barrier_of_the_three_steps_in_both_directions_mJ_per_m2": {"r²SCAN+rVV10": 576, "r²SCAN": 574, "PBEsol": 534, "LDA": 563, "HSE06": 574}, "agreement": "The methods agree on the sign of the wall's energy, and span 8% of the largest value. The methods agree on the sign of the mean barrier to one step of the wall, and span 7% of the largest value.", "frame": "The wall lies in the xy plane, with the domain A above it and B below, and a step moves it upwards, so that B grows. From the non-polar parent, A's cations are shifted against its anions towards +x, and B's towards −x, and at a 90° wall both towards +z as well. A row is a line of atoms along x.", "steps": [{"band": 1, "cations_in_the_rows_that_reverse": {"Ga": 6, "Al": 6}, "barrier_upwards_and_downwards_eV": {"r²SCAN+rVV10": [3.365, 3.353], "r²SCAN": [3.361, 3.35], "PBEsol": [3.141, 3.126], "LDA": [3.258, 3.242], "HSE06": [3.351, 3.341]}}, {"band": 2, "cations_in_the_rows_that_reverse": {"Al": 6, "Ga": 6}, "barrier_upwards_and_downwards_eV": {"r²SCAN+rVV10": [3.43, 3.427], "r²SCAN": [3.426, 3.422], "PBEsol": [3.2, 3.197], "LDA": [3.318, 3.31], "HSE06": [3.415, 3.409]}}, {"band": 3, "cations_in_the_rows_that_reverse": {"Ga": 6, "Al": 6}, "barrier_upwards_and_downwards_eV": {"r²SCAN+rVV10": [3.538, 3.529], "r²SCAN": [3.536, 3.53], "PBEsol": [3.299, 3.286], "LDA": [3.412, 3.407], "HSE06": [3.517, 3.513]}}], "in_r²SCAN+rVV10": {"lattice_Å": {"a": 3.138, "c": 5.083}, "shift_between_the_domains_as_a_share_of_the_pure_host's": 1.05, "wall's_area_in_the_cell_Å2": 95.7, "pure_host's_wall_energy_mJ_per_m2": 257, "bonds_and_charges": {"about": "An ion's neighbours are the counter-ions within 1.27 times the mean of its three shortest bonds.", "in_a_single_domain": {"Ga": {"ions_by_number_of_neighbours": {"4": 54}, "shortest_mean_longest_bond_Å": [1.925, 1.944, 1.966], "least_and_most_Bader_charge": [1.65, 1.67]}, "N": {"least_and_most_Bader_charge": [-2.49, -1.68]}, "Al": {"ions_by_number_of_neighbours": {"4": 54}, "shortest_mean_longest_bond_Å": [1.872, 1.891, 1.917], "least_and_most_Bader_charge": [2.5, 2.5]}}, "within_2.9_Å_of_the_walls": {"Ga": {"ions_by_number_of_neighbours": {"4": 24}, "shortest_mean_longest_bond_Å": [1.913, 1.939, 1.997], "least_and_most_Bader_charge": [1.66, 1.68]}, "N": {"least_and_most_Bader_charge": [-2.49, -1.87]}, "Al": {"ions_by_number_of_neighbours": {"4": 24}, "shortest_mean_longest_bond_Å": [1.859, 1.883, 1.923], "least_and_most_Bader_charge": [2.5, 2.5]}}}}, "gap_on_the_k-mesh,_which_misses_Γ,_in_a_single_domain_and_with_the_walls_eV": {"r²SCAN+rVV10": [4.28, 4.25], "HSE06": [5.13, 5.11]}, "structure_in_r²SCAN+rVV10": {"about": "The atoms within 2.9 Å of the plane where the domains were joined, in Å.", "cell": [[10.166, 0.0, 0.0], [0.0, 9.415, 0.0], [0.003, 1.568, 24.538]], "atoms": ["Ga -0.367 6.267 -1.833", "N 2.765 6.238 -1.861", "Al -0.362 0.013 -1.820", "N 2.776 0.042 -1.811", "Al -0.350 3.129 -1.822", "N 2.817 3.130 -1.789", "Ga 4.717 6.265 -1.818", "N 7.856 6.232 -1.856", "Ga 4.718 0.009 -1.804", "N 7.919 0.005 -1.875", "Al 4.708 3.136 -1.807", "N 7.939 3.178 -1.811", "Ga 2.181 7.838 -0.965", "N 0.188 7.875 -0.932", "Al 2.172 1.587 -0.939", "N 0.250 1.570 -0.959", "Al 2.197 4.694 -0.956", "N 0.291 4.671 -0.985", "Ga 7.291 7.843 -0.967", "N 5.302 7.841 -0.899", "Ga 7.305 1.580 -0.953", "N 5.327 1.610 -0.944", "Al 7.271 4.698 -0.955", "N 5.359 4.665 -0.968", "Al 0.321 7.851 0.950", "N 2.221 7.837 0.966", "Al 0.325 1.565 0.939", "N 2.248 1.608 0.949", "Ga 0.334 4.700 0.956", "N 2.327 4.674 0.923", "Al 5.443 7.845 0.965", "N 7.352 7.877 0.977", "Ga 5.419 1.572 0.987", "N 7.400 1.567 0.995", "Ga 5.413 4.699 0.968", "N 7.407 4.677 0.925", "Ga 2.881 9.419 1.819", "N -0.287 9.417 1.780", "Al 2.887 3.138 1.823", "N -0.307 3.102 1.812", "Ga 2.885 6.268 1.843", "N -0.233 6.305 1.860", "Al 7.991 9.415 1.822", "N 4.812 9.372 1.819", "Al 7.975 3.140 1.825", "N 4.772 3.139 1.893", "Ga 7.986 6.273 1.836", "N 4.829 6.311 1.832"]}, "run_times": ["r²SCAN+rVV10 relaxation of the unit cell, with starts or steps proposed by the learned potential PET-MAD, and its Berry phases (4 atoms): 26 s on 8 vCPUs (AMD EPYC).", "r²SCAN+rVV10 relaxations and elastic bands of a clean wall in the DFT code, with starts or steps proposed by the learned potential PET-MAD (36 atoms): 259 s on 8 vCPUs (AMD EPYC).", "r²SCAN+rVV10 single points, with a search for lower electronic states (36 atoms): 39 s on 8 vCPUs (AMD EPYC).", "r²SCAN+rVV10 relaxations of the alloy's two single domains, in the DFT code, with starts or steps proposed by the learned potential PET-MAD (216 atoms): 228 s on 16 vCPUs (AMD EPYC).", "r²SCAN+rVV10 relaxations of the alloy with the wall at one place, in the DFT code, with starts or steps proposed by the learned potential PET-MAD, 5 runs (216 atoms): 159 to 232 s each on 16 vCPUs (AMD EPYC).", "r²SCAN+rVV10 elastic bands of one step of the wall, in the DFT code, with starts or steps proposed by the learned potential PET-MAD, 3 runs (216 atoms): 850 to 961 s each on 16 vCPUs (AMD EPYC).", "r²SCAN+rVV10 single points, with a search for lower electronic states (216 atoms): 426 s on 16 vCPUs (AMD EPYC).", "r²SCAN relaxation of the unit cell, with starts or steps proposed by the learned potential PET-MAD, and its Berry phases (4 atoms): 22 s on 8 vCPUs (AMD EPYC).", "r²SCAN single points, with a search for lower electronic states (216 atoms): 329 s on 16 vCPUs (AMD EPYC).", "PBEsol relaxation of the unit cell, with starts or steps proposed by the learned potential PET-MAD, and its Berry phases (4 atoms): 20 s on 8 vCPUs (AMD EPYC).", "PBEsol single points, with a search for lower electronic states (216 atoms): 229 s on 16 vCPUs (AMD EPYC).", "LDA relaxation of the unit cell, with starts or steps proposed by the learned potential PET-MAD, and its Berry phases (4 atoms): 17 s on 8 vCPUs (AMD EPYC).", "LDA single points, with a search for lower electronic states (216 atoms): 249 s on 16 vCPUs (AMD EPYC).", "HSE06 relaxation of the unit cell, with starts or steps proposed by the learned potential PET-MAD (4 atoms): 19 s on 8 vCPUs (AMD EPYC).", "HSE06 single points, with a search for lower electronic states (216 atoms): 148 s on one H200."]}